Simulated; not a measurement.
{"formula": "ReAl12", "space_group": "Im-3", "property": "surface energy and work function", "of": {"face": "(1 0 0)", "termination": "4 Al, with ReAl4 at 1.42 Å beneath it as cut"}, "method": {"name": "r²SCAN on a slab", "program": "dft", "known_error": "In our r²SCAN tests, work functions were 0.2 eV too low on average and up to 0.7 (37 faces of 16 crystals), and five elements' mean surface energies within 21% of measurement; compounds' are untested."}, "notes": ["The surface stress is rough: in our test on one face of a metal, it went from 0.8 to 1.9 N/m with the mesh and the thickness.", "The cut breaks 42.9 Al–Al (2.74 to 2.84 Å) and 7.1 Re–Al (2.70 Å) bonds per nm², for the two new faces together.", "The slab is bare and stoichiometric. A learned potential (PET-OMat) chose its cut and starting positions, from which r²SCAN relaxed it. A reconstruction may have been missed, and no other thickness was tried.", "The values leave out spin–orbit coupling."], "structure": {"cell": {"a": 7.481}, "sites": [["Re", "2a", 0, 0, 0], ["Al", "24g", 0, 0.1876, 0.308]], "relaxed_in": "r²SCAN", "starting_structure": "a calculated one from the Materials Project", "slab": {"atoms": 39, "thickness_A": 11.2, "surface_cell": {"a": 7.48, "b": 7.48, "gamma": 90.0}}}, "values": {"surface_energy_J_per_m2": 1.3, "work_function_eV": 4.02, "tensile_surface_stress_averaged_over_directions_N_per_m": 1.2, "outer_atoms_move_out_from_slab_middle_A": {"Al": -0.16}}, "ground_state": {"method": "r²SCAN", "program": "dft", "energy_above_hull_meV_per_atom": 0, "magnetic_order": "none"}, "run_times": {"this_property": ["The learned potential PET-OMat, first guess at the structure, which DFT may not use (13 atoms): 8 s on 4 vCPUs (AMD EPYC).", "The learned potential PET-OMat, screening and relaxations of candidate slabs, 4 runs: from 35 s (at most 112 atoms, 1 face) to 1.8 min (at most 112 atoms, 8 faces) on 16 vCPUs (Intel Xeon), summing to 4.3 min.", "r²SCAN relaxation in a fixed cell, 4 runs (cell with vacuum, 5 steps): from 13 s (26 atoms, 36 k-points) to 62 s (52 atoms, 24 k-points) on 16 vCPUs (AMD EPYC), summing to 2.3 min.", "r²SCAN single point, 7 runs: from 15 s (26 atoms, 81 k-points, cell with vacuum) to 97 s (52 atoms, 54 k-points, cell with vacuum) on 16 vCPUs, summing to 4.6 min.", "Together these used 3.0 vCPU-hours.", "These runs were for 4 cuts of its faces together."]}}